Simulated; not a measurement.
{"formula": "Cu8Zn", "space_group": "I4/mmm", "property": "relaxed structure and formation energy", "method": {"name": "r²SCAN", "program": "dft", "known_error": "On alloys and other crystals with few anions or none in our tests, it missed measured formation enthalpies by 0.05 eV per atom and volumes by 1.5% on average. Its competing phases and elements may have used any of our builds. Put on one zero, their energies agreed within 0.13 meV per atom in nine of ten, but about one magnetic run in fifty ended in another state."}, "notes": ["The hull is built from a list of measured and predicted phases of these elements, in the same method. Most of those were relaxed by a learned potential and then loosely by DFT, which in a few left the potential's cell as it was.", "In our tests the cohesive energies of 22 transition metals missed by 0.4 eV per atom on average, and a compound carries its elements' errors in proportion.", "The states at the Fermi level are averaged over about 0.1 eV.", "A label such as Cu1 counts that element's sites, in the structure's order.", "The formation energy is relative to fcc Cu and hcp Zn.", "Our list of phases has no other structure of this formula, so none was compared."], "caution": "Some of these results are doubtful; see the notes after them.", "structure": {"cell": {"a": 7.625, "c": 3.606}, "sites": [["Cu", "8h", 0.3322, 0.3322, 0], ["Cu", "8i", 0.3348, 0, 0], ["Zn", "2a", 0, 0, 0]], "relaxed_in": "r²SCAN", "before_relaxation": {"source": "a calculated one from the Alexandria database", "space_group": "I4/mmm", "cell": {"a": 8.646, "c": 2.936}, "sites": [["Cu", "8h", 0.332, 0.332, 0], ["Cu", "8i", 0.3342, 0, 0], ["Zn", "2a", 0, 0, 0]]}}, "values": {"formation_energy_eV_per_atom": -0.033, "energy_above_hull_meV_per_atom": 0, "cohesive_energy_eV_per_atom": 3.66, "band_gap_eV": 0.0, "states_at_fermi_level_per_eV_per_atom": 0.28, "unenhanced_sommerfeld_coefficient_mJ_per_K2_per_mol_of_atoms": 0.65, "density_g_per_cm3": 9.09, "volume_Å3_per_atom": 11.65, "magnetic_order": "none", "dimensions_of_bonding": 3, "is_polar": false, "nearest_neighbours_Å": {"Cu–Cu": 2.52, "Cu–Zn": 2.55}, "neighbours": {"Cu1": "10 Cu (4 at 2.53, 4 at 2.55 and 2 at 2.56 Å) and 2 Zn at 2.55 Å [cuboctahedron]", "Cu2": "11 Cu (1 at 2.52, 6 at 2.53 and 4 at 2.55 Å) and 1 Zn at 2.55 Å [cuboctahedron]", "Zn": "12 Cu at 2.55 Å [cuboctahedron]"}, "shortest_distances_of_other_pairs_Å": {"Zn–Zn": 3.61}, "lowest_mixture_of_other_formulas": [{"formula": "Cu", "share_of_atoms": 0.556}, {"formula": "Cu3Zn", "space_group": "Pm-3m", "share_of_atoms": 0.444, "formation_energy_eV_per_atom": -0.076, "structure_is_by_analogy": true}], "energy_above_that_mixture_meV_per_atom": 0}, "notes_on_the_results": {"notes": ["DFT reaches this structure both by itself and after a learned potential has taken the relaxation's first steps. No distortion of lower symmetry was looked for, except any that an order of spins or orbitals brings, so the crystal may be unstable against one.", "The crystal's relaxation moved far from the starting structure.", "The relaxed crystal is itself among the listed phases, one from Alexandria.", "No lower state came from starting with parallel spins."]}, "run_times": {"relaxation_and_ground_state": ["The learned potential PET-MAD, first guess at the structure, which DFT may not use (9 atoms): 17 s on 4 vCPUs (AMD EPYC).", "r²SCAN single point, 10 runs (9 atoms): from 10 s (81 k-points, spin-polarised) to 31 s (1,029 k-points) on 4 vCPUs (Intel Xeon), summing to 3.1 min.", "r²SCAN relaxation, 3 runs (9 atoms): from 18 s (160 k-points, 5 steps) to 31 s (360 k-points, 8 steps) on 4 vCPUs (Intel Xeon), summing to 73 s.", "r²SCAN relaxation, 2 runs (9 atoms): 10 s (1,029 k-points, 5 steps) and 13 s (768 k-points, 11 steps) on 16 vCPUs (AMD EPYC).", "r²SCAN single point with band energies (9 atoms, 375 k-points, bands at 229 k-points): 13 s on 16 vCPUs (AMD EPYC).", "Together these used 28 vCPU-minutes."]}}